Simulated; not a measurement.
{"formula": "LaPt", "space_group": "Cmcm", "property": "relaxed structure and ground state", "method": {"name": "BEEF-vdW", "program": "VASP 6.6.1", "in_general": "The crystal is relaxed with density functional theory in VASP, a plane-wave PAW code, using BEEF-vdW, a nonlocal van der Waals functional that was trained on molecules, solids and surfaces, with spin. DFT starts from a learned potential's guess (PET-MAD or PET-OMat) where that lies near the starting structure, and from the starting structure too where the guess goes far. A few collinear magnetic orders are tried wherever a moment survives, and the relaxation keeps the starting symmetry unless such an order lowers it. All this is at 0 K, for perfectly ordered crystals, without zero-point energy, spin–orbit coupling or a Hubbard U. VASP gives the energies, forces and stresses, and our own optimiser moves the atoms and the cell, with the stress corrected for the finite cutoff."}, "values": {"volume_Å3_per_atom": 26.14, "density_g_per_cm3": 10.61, "formation_energy_eV_per_atom": -1.196, "band_gap_eV": 0.0, "magnetic_order": "none"}, "structure": {"cell": {"a": 4.003, "b": 11.256, "c": 4.641}, "sites": [["La", "4c", 0, 0.1346, 0.25], ["Pt", "4c", 0, 0.4061, 0.25]], "relaxed_in": "BEEF-vdW", "starting_structure": "a calculated one from the Materials Project", "before_relaxation": {"space_group": "Cmcm", "cell": {"a": 3.985, "b": 11.166, "c": 4.546}, "sites": [["La", "4c", 0, 0.1356, 0.25], ["Pt", "4c", 0, 0.4088, 0.25]]}}, "notes_on_the_results": {"notes": ["Relaxed LaPt: space group Cmcm, 4 atoms in the primitive cell, 26.14 Å³ per atom, 10.61 g/cm³", "Neighbours: La has 7 Pt (1 at 3.06, 4 at 3.10 and 2 at 3.26 Å) and 8 La (2 at 3.82, 2 at 4.00 and 4 at 4.02 Å). Pt has 7 La (1 at 3.06, 4 at 3.10 and 2 at 3.26 Å) and 2 Pt at 3.14 Å.", "Formation energy: −1.196 eV per atom, from double hcp La (space group P6_3/mmc) and fcc Pt (space group Fm-3m, ferromagnetic in BEEF-vdW, unlike the real metal).", "Magnetism: no moments. No lower state came from starting with parallel or opposed spins.", "Band gap (BEEF-vdW): none, so it is a metal. The density of states at the Fermi level, averaged over about 0.1 eV, is 0.77 per eV per atom."]}, "run_times": {"this_calculation": ["VASP, BEEF-vdW single point, 9 runs (light settings): from 37 s (4 atoms, 216 k-points) to 2.8 min (4 atoms, 48 k-points, spin-polarised) on 16 vCPUs, summing to 14 min.", "The learned potential PET-OMat, finite-difference Hessian to precondition DFT's relaxation, 2 runs (4 atoms): 8 s each on 4 vCPUs (Intel Xeon).", "VASP, BEEF-vdW relaxation, 2 runs (4 atoms): 5.0 min (200 k-points, 6 steps) and 11 min (1,050 k-points, 5 steps) on 16 vCPUs (AMD EPYC).", "VASP, BEEF-vdW single point with band energies (4 atoms, 420 k-points, bands at 214 k-points): 2.8 min on 16 vCPUs (AMD EPYC).", "Together these used 8.9 vCPU-hours."]}}